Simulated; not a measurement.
{"formula": "TiSe2", "space_group": "R-3m", "property": "shifts of the vibrations at Γ with pressure", "method": {"name": "harmonic modes at Γ, from force constants by displacements in r²SCAN+rVV10, in cells with 2% less and more volume, with the shape and atoms relaxed", "program": "The DFT code, with our own scripts for the modes and their slopes", "known_error": "In our only test on a metal, Sb, the slope was nearly twice the measured one, while in 14 insulators without moments, half of 62 measured slopes, all under 10 cm⁻¹ per GPa, were met within 0.4."}, "notes": ["A Grüneisen parameter is −d ln ν/d ln V, and a slope is that times the frequency over the bulk modulus, both at zero pressure and 0 K.", "In our tests, two codes' Grüneisen parameters differed by up to 0.15 for lines above 170 cm⁻¹, and mostly by up to 0.4 for those from 90 to 150, and none under 90 was compared. For a line near 90 cm⁻¹ that pressure softens fast, they were −5.9 and −4.4.", "In our tests on 20 non-magnetic metals in r²SCAN, 1.5 times the k-points along each axis changed the highest line's Grüneisen parameter by 3% or less in 18, and by 10 and 14% in the other two.", "The k-points can move a metal's low modes far: in our tests a denser mesh raised one by half in one metal, and made a large imaginary one real in another.", "Wavevectors q are in the reciprocal axes of the conventional cell."], "caution": "Some of these results are doubtful; see the notes after them.", "values": {"highest_mode_slope_cm-1_per_GPa": 2.4, "highest_mode_gruneisen_parameter": 0.19, "least_gruneisen_parameter_of_modes_from_50_cm-1": 0.19, "modes": [{"frequency_cm-1": 123, "symmetry": "Eu", "allowed_in": "infrared", "gruneisen_parameter": 1.0, "slope_cm-1_per_GPa": 5.0, "kinetic_energy_and_motion": "Ti 77%, Se 23%; stretches Ti–Se"}, {"frequency_cm-1": 142, "symmetry": "Eg", "allowed_in": "Raman", "gruneisen_parameter": 0.2, "slope_cm-1_per_GPa": 1.2, "kinetic_energy_and_motion": "Se 100%"}, {"frequency_cm-1": 202, "symmetry": "A1g", "allowed_in": "Raman", "gruneisen_parameter": 0.68, "slope_cm-1_per_GPa": 5.7, "kinetic_energy_and_motion": "Se 100%"}, {"frequency_cm-1": 301, "symmetry": "A2u", "allowed_in": "infrared", "gruneisen_parameter": 0.19, "slope_cm-1_per_GPa": 2.4, "kinetic_energy_and_motion": "Ti 77%, Se 23%; stretches Ti–Se"}], "bulk_modulus_GPa": 24, "percent_change_of_axes_for_1_percent_of_volume": {"a": 0.15, "c": 0.7}}, "structure": {"cell": {"a": 3.541, "c": 20.071}, "sites": [["Ti", "3a", 0, 0, 0], ["Se", "6c", 0, 0, 0.4091]], "relaxed_in": "r²SCAN+rVV10", "starting_structure": "a calculated one from the Alexandria database"}, "ground_state": {"method": "r²SCAN+rVV10", "program": "dft", "energy_above_hull_meV_per_atom": 30, "magnetic_order": "none"}, "notes_on_the_results": {"notes": ["In frozen waves, with the same functional and other k-points, the mode nearest to the one at 123 cm⁻¹ lies at 134, so that frequency is doubtful.", "If it's really a metal, free electrons largely hide the infrared lines.", "Its harmonic spectrum, by frozen waves, has a mode of 62i cm⁻¹ at q = (1/2, 0, 1/2), so the crystal may distort at 0 K, and all of this is for the undistorted structure.", "The remaining notes are on the crystal's structure and ground state.", "The crystal lies 30 meV per atom above another structure of this formula, in space group P-3m1."]}, "run_times": {"this_property": ["r²SCAN+rVV10 relaxation in a fixed cell, 7 runs (3 atoms, 3,200 k-points): from 7 s (3 steps) to 14 s (1 step) on 16 vCPUs, summing to 67 s.", "r²SCAN+rVV10 finite-difference Γ-point phonons with their ground state, 3 runs (3 atoms, 3,200 k-points): 48 to 90 s each on 16 vCPUs, summing to 3.5 min.", "Together these used 74 vCPU-minutes."]}}